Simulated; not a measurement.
{"conductor": "Cu (fcc)", "grain_boundary": "asymmetric 35.4° boundary (1 -4 1)/(-11 -4 5) (Σ27)", "guest": "C", "series": ["One C atom in each repeat of the asymmetric 35.4° boundary (1 -4 1)/(-11 -4 5) (Σ27) of Cu (fcc)"], "method_of_the_energies": "Plane-wave PAW DFT in our DFT code, at 0 K, without vibrations or spin–orbit coupling. The periodic cell has 230 atoms, and two boundaries about 16 Å apart, which an inversion makes alike. r²SCAN relaxed its atoms (to 0.015 eV/Å, on a coarser mesh, and without the program's test for saddles) and its third vector. The energies are single points on a mesh of 24 k-points in the whole zone, in a single layer along the normal, with a Gaussian smearing of 0.15 eV extrapolated to none, and with the search for lower electronic states on. Those in PBEsol and RPBE are on r²SCAN's structures, scaled evenly to each method's own bulk volume. The plane waves fade out smoothly around 540 eV in r²SCAN, 510 eV in PBEsol and 510 eV in RPBE. The segregation energy is the cost of moving the guest to the boundary from the perfect crystal, so a negative one favours the boundary. In the perfect crystal the guest has the lowest of 2 forms that r²SCAN relaxed, in holes that a learned potential proposed or in an atom's place. That cell is fixed, and has 144 sites and 78 k-points. Any of the host's atoms that are gained or lost count at the bulk's energy. The clean boundary has the same cutoffs and k-points.", "method_of_the_resistance": "Landauer transmission at zero bias between two semi-infinite perfect crystals, from plane-wave PAW DFT in our DFT code, in r²SCAN, PBEsol and LAK (the meta-GGA of Lebeda, Aschebrock and Kümmel), all on one structure. The junction's potential comes from a slab of 332 atoms, with about 15 Å or more of each crystal, k-points that span 38 Å or more, a Gaussian smearing of 0.1 eV and no search for lower electronic states. Each crystal's potential comes from a bulk run of its own. The plane waves fade out smoothly around 540 eV in r²SCAN, 510 eV in PBEsol and 570 eV in LAK. The conductance per area, G, is averaged over the electrons' energies at 300 K, with the atoms at rest, and is summed over 72 inequivalent k-points in r²SCAN, on a fixed mesh of 14×10. With G₁ and G₂ the perfect crystals' ballistic conductances, the specific resistance is 1/G − (1/G₁ + 1/G₂)/2, a formula that takes the arriving electrons' directions to be randomised. 1 fΩ m² is 10⁻¹⁵ Ω m². The junction is one boundary of the periodic cell, cut midway to the next on each side, and not relaxed again. The program's second, refined self-consistent run was left out.", "structure_found_by": "The clean boundary is the lowest that r²SCAN relaxed after a search on learned potentials. The learned potential PET-MAD relaxed one C atom in each of 158 of the boundary's holes, which gave 65 unlike sites that lie within 4 Å of its plane and beside a disturbed atom. This series takes that potential's three lowest, and others spread evenly over its ranks. This one was number 59 from the lowest, and r²SCAN relaxed it, with no annealing. The guests repeat with the cell.", "tests": "For three lone O and C atoms at such boundaries in Ru and Cu, finer meshes at the boundary changed the segregation energy by at most 0.025 eV (2.5%). A finer sum over k-points, with 15 Å of each crystal in place of 11, changed the added resistance by at most 3% of itself. Thicker grains weren't tested with a guest. Without one, grains about 1.7 times as thick changed the resistance by 7% in MoSi2, by 4% in Cu and by under 2% in seven other conductors. On 15 ordered grain boundaries in 11 conductors, 25 Å of each crystal in the slab changed the resistance by at most 0.5%. As a second code, SIESTA with TBtrans repeated 21 of our smaller general boundaries and faults in PBEsol, on the same structures and by the same formula. Of those, 9 had guests, and all were drawn at random. Our DFT code's whole resistance differed from SIESTA's by a median 0.9%, and by at most 19%.", "lab_check": "We found no usable measurement of what a known amount of an impurity adds to a boundary's resistance. On elemental metals' clean boundaries this method missed its lab check, as in earlier studies, since real polycrystals resisted up to several times as much. These energies haven't been compared with measurements.", "geometry": {"chosen": "At random, from the boundaries with unlike planes on the two sides that fit a small periodic cell, are turned by over 15° and lie over 10° from a symmetric one, leaving out those near Σ3 to Σ11. It stands for a general boundary, but isn't a draw from a real film's.", "lower grain": {"plane": "(1 -4 1)", "along_x": "[1 0 -1]"}, "upper grain": {"plane": "(-11 -4 5)", "along_x": "[1 -4 -1]"}, "disorientation_deg": 35.4, "that_smallest_equivalent_rotation's_axis_from_the_boundary's_normal_deg": 18, "sigma": 27, "largest_strain_of_either_grain_in_the_plane_percent": 0.0, "r²SCAN_lattice_constants_A": [3.576, 3.576, 3.576]}, "guests_per_nm2": 1.23, "segregation_energy_eV": {"r²SCAN": -0.14, "PBEsol": -0.14, "RPBE": -0.11}, "resistance": {"r²SCAN": {"specific_resistance_fOhm_m2": 0.319, "conductance_per_fOhm_m2": 0.8313, "perfect_crystal's_ballistic_conductance_per_fOhm_m2": 1.13, "percent_of_channels_reflected": 26.5, "percent_that_must_reflect_for_want_of_a_channel_at_the_same_wavevector_of_this_cell": 3.0, "change_in_the_resistance_on_every_other_k_point_percent": -1.0}, "PBEsol": {"specific_resistance_fOhm_m2": 0.316, "conductance_per_fOhm_m2": 0.8348, "perfect_crystal's_ballistic_conductance_per_fOhm_m2": 1.13, "percent_of_channels_reflected": 26.3, "percent_that_must_reflect_for_want_of_a_channel_at_the_same_wavevector_of_this_cell": 3.0, "change_in_the_resistance_on_every_other_k_point_percent": -1.2}, "LAK": {"specific_resistance_fOhm_m2": 0.329, "conductance_per_fOhm_m2": 0.823, "perfect_crystal's_ballistic_conductance_per_fOhm_m2": 1.13, "percent_of_channels_reflected": 27.1, "percent_that_must_reflect_for_want_of_a_channel_at_the_same_wavevector_of_this_cell": 3.0, "change_in_the_resistance_on_every_other_k_point_percent": -0.9}}, "its_range_across_methods_as_percent_of_their_mean": 4.1, "resistivity_that_one_such_boundary_across_a_line_every_10_nm_would_add_uOhm_cm": {"r²SCAN": 3.19, "PBEsol": 3.16, "LAK": 3.29}, "the_clean_boundary": {"r²SCAN_energy_J_m2": 1.03, "specific_resistance_fOhm_m2": {"r²SCAN": 0.167, "PBEsol": 0.168, "LAK": 0.171}}, "added_resistance": {"fOhm_m2": {"r²SCAN": 0.152, "PBEsol": 0.148, "LAK": 0.158}, "as_percent_of_the_clean": {"r²SCAN": 90.8, "PBEsol": 88.2, "LAK": 92.2}, "agreement": "Every method has the resistance rise.", "fOhm_m2_on_every_other_k_point": {"r²SCAN": 0.149, "PBEsol": 0.146, "LAK": 0.156}}, "the_boundary": {"about": "In r²SCAN, against the perfect crystal with as many atoms. An atom is disturbed if its dozen or so nearest neighbours lie, as a root mean square, over 0.25 Å from their places on either side. Those counts, the distances and the holes are of the host's atoms alone. A guest's neighbours reach to 1.25 times its shortest bond to another element, allowing for the atoms' sizes.", "guests": [{"height_over_the_boundary's_plane_A": -2.9, "neighbours_A": [["Cu", 1.9], ["Cu", 1.9], ["Cu", 1.9], ["Cu", 1.91], ["Cu", 1.92], ["Cu", 1.92]], "Voronoi_volume_A3": 7.0, "Bader_charge_e": -1.01}], "the_guest_in_the_bulk": {"sort": "an added atom", "neighbours_A": [["Cu", 1.9], ["Cu", 1.91], ["Cu", 1.91], ["Cu", 1.91], ["Cu", 1.91], ["Cu", 1.91]], "Voronoi_volume_A3": 6.9, "Bader_charge_e": -1.01}, "farthest_that_a_host_atom_moved_A": 0.2, "with_the_guests": {"repeat's_area_A2": 81.4, "excess_volume_A3_per_A2": 0.37, "disturbed_atoms_per_nm2": 44.2, "thickness_of_their_layer_A": 5.5, "change_in_pairs_within_3.05_A_per_nm2": {"Cu–Cu": -13.5}, "shortest_distances_A": {"Cu–Cu": {"here": 2.3, "in_the_bulk": 2.53}}, "roomiest_hole's_distance_to_its_atoms_A": {"here": 1.99, "in_the_bulk": 1.79}}, "clean": {"repeat's_area_A2": 81.4, "excess_volume_A3_per_A2": 0.3, "disturbed_atoms_per_nm2": 46.7, "thickness_of_their_layer_A": 6.3, "change_in_pairs_within_3.05_A_per_nm2": {"Cu–Cu": -11.1}, "shortest_distances_A": {"Cu–Cu": {"here": 2.29, "in_the_bulk": 2.53}}, "roomiest_hole's_distance_to_its_atoms_A": {"here": 1.98, "in_the_bulk": 1.79}}}, "structure": {"repeat_in_the_plane_A": [[7.5851, 0.0, 0.0], [2.5284, 10.727, 0.0]], "lower_crystal": {"fills_the_heights_below_A": -0.211, "vectors_A": [[-2.5284, 0.0, 0.0], [0.0, -10.727, 0.0], [1.2642, -4.1716, 0.4214]], "atoms_A": [["Cu", 3.793, 10.727, 0.0]]}, "atoms_between_A": [["Cu", 1.266, 0.008, -0.009], ["Cu", 3.793, 0.0, 0.0], ["Cu", 6.319, -0.008, 0.009], ["Cu", 7.577, 6.546, 0.436], ["Cu", 2.521, 6.559, 0.441], ["Cu", 5.043, 6.554, 0.448], ["Cu", 3.809, 2.387, 0.811], ["Cu", 1.286, 2.401, 0.832], ["Cu", 6.338, 2.375, 0.834], ["Cu", 7.575, 8.929, 1.287], ["Cu", 5.034, 8.925, 1.291], ["Cu", 2.504, 8.923, 1.297], ["Cu", 3.79, 4.74, 1.671], ["Cu", 6.328, 4.75, 1.672], ["Cu", 1.267, 4.765, 1.68], ["Cu", 2.551, 0.618, 2.071], ["Cu", 7.609, 0.576, 2.074], ["Cu", 5.075, 0.572, 2.091], ["Cu", 8.811, 7.151, 2.549], ["Cu", 6.318, 7.129, 2.563], ["Cu", 3.777, 7.115, 2.573], ["Cu", 5.039, 2.959, 2.939], ["Cu", 7.616, 3.001, 2.944], ["Cu", 2.56, 2.96, 3.012], ["Cu", 6.392, 9.416, 3.454], ["Cu", 3.672, 9.449, 3.455], ["Cu", 8.81, 9.517, 3.501], ["Cu", 5.072, 5.328, 3.751], ["Cu", 2.504, 5.269, 3.773], ["Cu", 7.58, 5.363, 3.823], ["C", 5.064, 10.708, 3.883], ["Cu", 6.405, 1.168, 4.082], ["Cu", 1.218, 1.27, 4.335], ["Cu", 3.968, 1.159, 4.358], ["Cu", 2.423, 7.666, 4.614], ["Cu", 5.09, 7.693, 4.76], ["Cu", 7.576, 7.692, 4.815], ["Cu", 6.254, 3.592, 4.968], ["Cu", 1.204, 3.543, 5.173], ["Cu", 3.755, 3.431, 5.312], ["Cu", 4.872, 10.004, 5.639], ["Cu", 3.829, 5.905, 5.691], ["Cu", 9.924, 10.334, 5.849], ["Cu", 7.503, 9.946, 5.894], ["Cu", 8.893, 5.795, 5.909], ["Cu", 6.417, 5.91, 6.073], ["Cu", 5.687, 1.607, 6.221], ["Cu", 3.396, 8.241, 6.657], ["Cu", 1.078, 1.702, 6.766], ["Cu", 3.395, 1.152, 6.771], ["Cu", 7.069, 3.485, 7.186], ["Cu", 8.223, 7.677, 7.297], ["Cu", 5.939, 8.627, 7.357], ["Cu", 4.825, 4.556, 7.362], ["Cu", 2.499, 3.599, 7.645], ["Cu", 2.793, 6.107, 7.744], ["Cu", 4.066, 10.277, 7.895], ["Cu", 6.904, 0.858, 8.112], ["Cu", 4.838, 2.36, 8.297], ["Cu", 8.193, 5.264, 8.331], ["Cu", 6.076, 6.456, 8.491], ["Cu", 7.25, 10.549, 8.541], ["Cu", 9.525, 9.233, 8.668], ["Cu", 4.08, 7.875, 8.866], ["Cu", 2.699, 1.408, 9.076], ["Cu", 0.649, 2.738, 9.194], ["Cu", 6.166, 4.123, 9.433], ["Cu", 4.071, 5.464, 9.611], ["Cu", 7.339, 8.281, 9.63], ["Cu", 1.859, 6.976, 9.72], ["Cu", 5.327, 9.691, 9.923], ["Cu", 0.663, 0.335, 10.096], ["Cu", 6.13, 1.732, 10.261], ["Cu", 1.897, 4.53, 10.386], ["Cu", 3.984, 3.15, 10.395], ["Cu", 7.382, 5.922, 10.642], ["Cu", 5.322, 7.29, 10.835], ["Cu", 8.606, 10.059, 10.895], ["Cu", 3.165, 8.722, 10.947], ["Cu", 4.017, 0.747, 11.112], ["Cu", 1.898, 2.147, 11.331], ["Cu", 7.412, 3.522, 11.492], ["Cu", 5.299, 4.907, 11.673], ["Cu", 3.16, 6.319, 11.761], ["Cu", 8.613, 7.726, 11.895], ["Cu", 6.553, 9.091, 12.013], ["Cu", 4.459, 10.481, 12.174], ["Cu", 7.384, 1.122, 12.313], ["Cu", 5.277, 2.531, 12.462], ["Cu", 3.146, 3.941, 12.589], ["Cu", 8.645, 5.32, 12.726], ["Cu", 6.547, 6.705, 12.915], ["Cu", 4.434, 8.102, 13.033], ["Cu", 2.311, 9.493, 13.135], ["Cu", 5.271, 0.14, 13.24], ["Cu", 3.176, 1.542, 13.414], ["Cu", 1.064, 2.924, 13.587], ["Cu", 6.551, 4.316, 13.743], ["Cu", 4.424, 5.718, 13.875], ["Cu", 2.313, 7.11, 13.999], ["Cu", 7.798, 8.498, 14.148], ["Cu", 5.704, 9.881, 14.275], ["Cu", 1.069, 0.539, 14.409], ["Cu", 6.539, 1.927, 14.553], ["Cu", 4.428, 3.332, 14.693], ["Cu", 2.316, 4.723, 14.842], ["Cu", 7.804, 6.11, 15.001], ["Cu", 5.693, 7.502, 15.142], ["Cu", 3.584, 8.891, 15.262], ["Cu", 9.066, 10.278, 15.386], ["Cu", 4.435, 0.939, 15.519], ["Cu", 2.329, 2.33, 15.674], ["Cu", 7.806, 3.719, 15.835], ["Cu", 5.694, 5.117, 15.977], ["Cu", 3.58, 6.512, 16.115], ["Cu", 9.061, 7.899, 16.254], ["Cu", 6.958, 9.286, 16.387]], "upper_crystal": {"fills_the_heights_above_A": 16.457, "vectors_A": [[7.5851, 0.0, 0.0], [2.5284, 10.727, 0.0], [-2.107, 1.3905, 0.1405]], "atoms_A": [["Cu", 4.43, -1.441, 16.387]]}}, "run_times": ["relaxations of the guest in the boundary's holes, on the learned potential PET-MAD (230 atoms): 795 s on 32 vCPUs (Intel Xeon).", "r²SCAN relaxation of the boundary with its guest, in our DFT code (230 atoms): 18 s on one H200.", "r²SCAN single points of the grains' perfect crystals, in our DFT code, 2 runs (1 atoms): 10 to 14 s each on one H200.", "r²SCAN relaxation of the clean boundary, in our DFT code (228 atoms): 11 s on one H200.", "relaxations of the guest in the perfect crystal's holes, on the learned potential PET-MAD (145 atoms): 98 s on 32 vCPUs (AMD EPYC).", "r²SCAN relaxation of the guest in the perfect crystal, in our DFT code, 2 runs (144 to 145 atoms): 13 to 19 s each on one H200.", "r²SCAN single point of the perfect supercell, in our DFT code (144 atoms): 45 s on 16 vCPUs (AMD EPYC).", "r²SCAN single point of the guest in the perfect crystal, in our DFT code (145 atoms): 86 s on one H200.", "r²SCAN single point of the perfect supercell, in our DFT code (144 atoms): 127 s on one H200.", "PBEsol relaxation of the bulk, in our DFT code (1 atoms): 6 s on 16 vCPUs (AMD EPYC).", "PBEsol single point of the guest in the perfect crystal, in our DFT code (145 atoms): 51 s on one H200.", "PBEsol single point of the perfect supercell, in our DFT code (144 atoms): 35 s on one H200.", "RPBE relaxation of the bulk, in our DFT code (1 atoms): 6 s on 16 vCPUs (AMD EPYC).", "RPBE single point of the guest in the perfect crystal, in our DFT code (145 atoms): 93 s on one H200.", "RPBE single point of the perfect supercell, in our DFT code (144 atoms): 41 s on one H200.", "r²SCAN single point of the bicrystal with its guests, in our DFT code (230 atoms): 82 s on one H200.", "PBEsol single point of the bicrystal with its guests, in our DFT code (230 atoms): 37 s on one H200.", "PBEsol single points of the grains' perfect crystals, in our DFT code (1 atoms): 10 s on one H200.", "RPBE single point of the bicrystal with its guests, in our DFT code (230 atoms): 52 s on one H200.", "RPBE single points of the grains' perfect crystals, in our DFT code (1 atoms): 10 s on one H200.", "r²SCAN single point of the bicrystal, in our DFT code (228 atoms): 74 s on one H200.", "PBEsol single point of the bicrystal, in our DFT code (228 atoms): 44 s on one H200.", "RPBE single point of the bicrystal, in our DFT code (228 atoms): 41 s on one H200.", "r²SCAN transmission in our DFT code, 2 runs (331 to 332 atoms): 203 to 204 s each on one H200.", "PBEsol transmission in our DFT code, 2 runs (331 to 332 atoms): 165 to 180 s each on one H200.", "LAK transmission in our DFT code, 2 runs (331 to 332 atoms): 230 to 263 s each on one H200.", "r²SCAN relaxation of the boundary with its guests taken out again, in our DFT code (228 atoms): 13 s on one H200."]}